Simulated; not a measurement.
{"formula": "Pd3Pb", "space_group": "Pm-3m", "property": "relaxed structure and ground state", "method": {"name": "r²SCAN+D4", "program": "dft", "in_general": "The crystal is relaxed with density functional theory in a plane-wave PAW code, using r²SCAN+D4, with spin. That is r²SCAN, a meta-GGA functional, with the D4 correction for dispersion forces. DFT starts from a learned potential's guess (PET-MAD or PET-OMat) where that lies near the starting structure, and from the starting structure too where the guess goes far. A few collinear magnetic orders are tried wherever a moment survives, and the relaxation keeps the starting symmetry unless such an order lowers it. All this is at 0 K, for perfectly ordered crystals, without zero-point energy, spin–orbit coupling or a Hubbard U. D4 adds an attraction between pairs of atoms, whose strength goes by their elements, their numbers of neighbours and their estimated charges, and a term for triples. For many elements the pairs' strength can change abruptly with the number of neighbours, which put steps of up to 40 meV per atom in the energies of their measured crystals as we scaled the cells. Such steps turned up with Be, Na, Mg, K, Ca, Cr, Mn, Fe, Co, Ni, Rb, Sr, Tc, Ru, Pd, In, Sn, Cs, Ba, Eu, Re, Os, Tl and Pb, though seldom with some of them. Smaller ones, of up to about 7 meV per atom, also turned up with some of the other elements, most often Mo and W."}, "notes": ["The dispersion term of r²SCAN+D4 can change abruptly with an atom's number of neighbours. As we scaled measured crystals' cells, this put steps of up to 23 meV per atom in the energies of some with Pd, and of up to 13 meV per atom in the energies of some with Pb. We didn't check this crystal or its elements' references for such a step. One could make its cell and energy wrong."], "values": {"volume_Å3_per_atom": 16.71, "density_g_per_cm3": 13.08, "formation_energy_eV_per_atom": -0.326, "band_gap_eV": 0.0, "magnetic_order": "none"}, "structure": {"cell": {"a": 4.059}, "sites": [["Pd", "3c", 0, 0.5, 0.5], ["Pb", "1a", 0, 0, 0]], "relaxed_in": "r²SCAN+D4", "starting_structure": "a measured one from the Crystallography Open Database", "before_relaxation": {"space_group": "Pm-3m", "cell": {"a": 4.014}, "sites": [["Pd", "3c", 0, 0.5, 0.5], ["Pb", "1a", 0, 0, 0]]}}, "measured": ["Measured at an unlisted temperature: a = 4.014 Å (Zeitschrift für Metallkunde 37, 137, 1946; COD 1538795). Cells that old were often given in kX units, and so may be 0.2% too short. The relaxed volume is 3.4% larger."], "notes_on_the_results": {"notes": ["Relaxed Pd₃Pb: space group Pm-3m, 4 atoms in the primitive cell, 16.71 Å³ per atom, 13.08 g/cm³", "Neighbours: Pd has 8 Pd at 2.87 Å and 4 Pb at 2.87 Å [cuboctahedron]. Pb has 12 Pd at 2.87 Å [cuboctahedron].", "Formation energy: −0.326 eV per atom, from fcc Pd (space group Fm-3m, ferromagnetic in r²SCAN+D4, unlike the real metal; the moments lower it by about 10 meV per atom) and fcc Pb (space group Fm-3m).", "Magnetism: no moments. No lower state came from starting with parallel spins.", "Band gap (r²SCAN+D4): none, as the valence and conduction bands overlap, by at least 0.63 eV. The density of states at the Fermi level, averaged over about 0.1 eV, is 0.18 per eV per atom."]}, "run_times": {"this_calculation": ["r²SCAN+D4 single point, 4 runs (4 atoms): from 3 s (128 k-points, spin-polarised) to 3 s (500 k-points, spin-polarised, light settings) on 4 vCPUs (AMD EPYC), summing to 12 s.", "r²SCAN+D4 relaxation, 2 runs (4 atoms): 4 s (9×9×9 k-mesh, 5 steps) and 10 s (3,456 k-points, 2 steps) on 4 vCPUs (AMD EPYC).", "r²SCAN+D4 single point with band energies, 3 runs (4 atoms, 686 k-points): from 3 s (bands at 17 k-points) to 8 s (bands at 385 k-points) on 4 vCPUs (AMD EPYC), summing to 15 s.", "Together these used 2.7 vCPU-minutes."]}}